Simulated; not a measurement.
{"formula": "GaAlN2", "space_group": "P-4m2", "property": "point defect", "of": {"defect": "O on N's site"}, "method": {"name": "r²SCAN supercell at one k-point, searched from several starting structures in PBEsol, corrected for its size, and set against HSE06's band edges", "program": "VASP 6.6.1, with our DFT code for the band edges and the permittivity, and pydefect 0.10.1 for the correction"}, "notes": ["Charges from +1 to −1 were calculated, in a supercell of 72 atoms whose images lie 9.9 Å apart. There, at one mean-value k-point, away from Γ, VASP relaxed eleven defect structures with PBEsol, and then, with r²SCAN, the best at each charge that the defect held. A relaxation stops, often at its first step in the second functional, once it is predicted to gain under 4 meV more in the first or 8 meV in the second, and that gain is counted. One that runs out of steps may have up to 50 meV left. The size correction (after Kumagai and Oba) uses a static permittivity of 8.8 to 8.9 by axis.", "The remaining notes are on the crystal's structure and ground state.", "The gap in r²SCAN is typically 20 to 30% too narrow, by our tests."], "caution": "Some of these results are doubtful; see the notes after them.", "structure": {"cell": {"a": 3.139, "c": 4.423}, "sites": [["Ga", "1a", 0, 0, 0], ["Al", "1c", 0.5, 0.5, 0.5], ["N", "2g", 0, 0.5, 0.2609]], "relaxed_in": "r²SCAN", "starting_structure": "a calculated one from the Open Quantum Materials Database"}, "values": {"host_band_gap_eV": 4.17, "stable_charges": [1, 0], "further_charges_may_be_stable": true, "transition_levels": [{"charges": "+1/0", "above_valence_band_eV": null, "below_conduction_band_eV": null}], "formation_energy_with_fermi_level_at_valence_band_top_eV": {"+1": -1.79, "0": null, "-1": 6.6}, "formation_energy_with_fermi_level_in_mid_gap_eV": 0.29, "growth_for_these_energies": {"favours_the_defect": "most", "chemical_potentials_from_elements_at_0_K_eV": {"O": -4.21, "N": -1.31}, "in_equilibrium_with": ["the phases into which the crystal would decompose, in its place", "elemental Ga", "solid AlN from the Materials Project", "solid GaN from the Materials Project", "solid Al₂O₃ from the Materials Project"]}}, "ground_state": {"method": "r²SCAN", "program": "our DFT code", "energy_above_hull_meV_per_atom": 16, "magnetic_order": "none"}, "notes_on_the_results": {"notes": ["Aligned by the mean electrostatic potential, HSE06's valence-band top lies 0.62 eV below r²SCAN's, and its conduction-band bottom 0.18 eV above r²SCAN's, whose gap is 3.37 eV with the supercell's settings. Unless it is said below, a deep level stays put while those edges move, so its depth changes by that edge's shift.", "The level (+1/0) isn't settled: at a charge of 0, the search for a trapped electron found only one that has at most a quarter of its orbital on any one atom, and whose depth this method can't give. It isn't known whether the defect can turn negative.", "At a charge of +1, it has 2 Al at 1.92 Å and 2 Ga at 2.05 Å, where N had 2 Al at 1.89 Å and 2 Ga at 1.95 Å.", "At a charge of −1 it or the atoms near it can rearrange, but the best such structure that was found misses being stable by 0.11 eV where it comes nearest: it has 2 Al at 1.74 Å, where N had 2 Al at 1.89 Å and 2 Ga at 1.95 Å (of which 2 Ga are now 2.28 to 2.32 Å away), and lies 0.6 Å off the site.", "These energies put the crystal 16 meV per atom above its competing phases of other formulas, which is within the functional's error, so it is taken as level with them, which narrows the chemical potentials' range or fixes them.", "These further numbers aren't settled. A state at a charge of 0 isn't counted, since a carrier might trap itself more deeply. If it is counted, then by r²SCAN's own states, at +1, 0 and −1, (+1/0) lies 0.41 eV inside the conduction band. A carrier in a wide orbital is counted from its band edge there, and moves with it from r²SCAN to HSE06. The energy of an electron in a wide orbital depends on the cell. At its one k-point, the perfect crystal's lowest empty level lies 0.91 eV above the conduction-band bottom. At a charge of 0 the search for a trapped electron found one that is bound by 0.15 eV, but only 18% of it lies on its leading atom. The distortion that traps the electron costs 1.12 eV, so that its light would peak at 2.89 eV.", "These numbers aren't settled, and are only for information. With the Fermi level at the valence-band top, the formation energy came out at 2.33 eV or less at a charge of 0. A bound isn't a run's energy, but that of the next charge with a weakly bound carrier added.", "N₂ and O₂ are taken as no richer than at 1000 K and 1 bar, and all else is at 0 K. With the Fermi level less than 1.79 eV above the valence-band top its energy is below zero, so it would form until it had pushed the Fermi level back.", "Only the nearest neighbours are listed, so longer bonds may be left out. HSE06 often makes so wide a gap too narrow, by a few tenths of an eV or, in the widest, by over 2 eV, so levels may lie further from one edge or both than is given, and one just inside the true gap may be missed. The edges' error also passes into the formation energies of charged states, and of those with a shallow or localised carrier.", "The remaining notes are on the crystal's structure and ground state.", "Another structure of this formula, one from the Materials Project in space group P3m1, lies 8 meV per atom below the crystal."], "on_the_method": {"known_error": "Twenty donors' levels were 0.15 eV from measured ones on average, but the seven deeper than 0.1 eV were 0.4 off and the worst 1.4; formation energies were 0.5 eV off for Schottky and Frenkel pairs, nearly all in halides, and a like calculation of neutral oxygen vacancies was 0.8 eV off."}}, "run_times": {"this_property": ["Our DFT code, r²SCAN single point (4 atoms, 192 k-points): 4 s on 4 vCPUs (Intel Xeon).", "Our DFT code, HSE06 single point with band energies (4 atoms, 108 k-points, bands at 1 k-point): 6 s on 16 vCPUs (Intel Xeon).", "Our DFT code, r²SCAN single point with band energies (4 atoms, 567 k-points, bands at 4 k-points): 5 s on 4 vCPUs (Intel Xeon).", "Our DFT code, r²SCAN DFPT Γ-point phonons, permittivity and Born charges with their ground state (4 atoms, 192 k-points, further k-points of its own for the field's response): 11 s on 4 vCPUs (AMD EPYC).", "pydefect, finite-size charge corrections, 13 runs: 2 to 3 s each on 4 vCPUs, summing to 27 s.", "Its runs, timed or not, include those on the perfect crystal, and any on an element, but not those behind its hull of competing phases."]}}